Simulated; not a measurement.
{"formula": "HfCoSb", "space_group": "F-43m", "property": "relaxed structure and ground state", "method": {"name": "r²SCAN", "program": "VASP 6.6.1", "in_general": "The crystal is relaxed with density functional theory in VASP, a plane-wave PAW code, using r²SCAN, a meta-GGA functional, with spin. DFT starts from a learned potential's guess (PET-MAD or PET-OMat) where that lies near the starting structure, and from the starting structure too where the guess goes far. A few collinear magnetic orders are tried wherever a moment survives, and the relaxation keeps the starting symmetry unless such an order lowers it. All this is at 0 K, for perfectly ordered crystals, without zero-point energy, spin–orbit coupling, a Hubbard U or long-range dispersion forces. VASP gives the energies, forces and stresses, and our own optimiser moves the atoms and the cell, with the stress corrected for the finite cutoff.", "caveats": ["r²SCAN puts the magnetic metals Cr, Fe and Co too low in energy beside many of their compounds, so one that has been made can seem unstable, most of all where that element is among its competing phases. In our tests, the formation energies of CoSb, Co₂P, Zr₂Co, HfCo₂, FeGe, FeSi and Cr₃Si lay about 0.1 to 0.2 eV per atom above measured ones, but those of Pt's alloys with Cr or Fe (CrPt₃, FePt, FePt₃ and Fe₃Pt) lay about as far below.", "In tests, the formation energies of hafnium's oxides and nitrides differed by up to 0.07 eV per atom between programs that used the same functional."]}, "notes": ["r²SCAN puts the magnetic metals Cr, Fe and Co too low in energy beside many of their compounds, so one that has been made can seem unstable, most of all where that element is among its competing phases. In our tests, the formation energies of CoSb, Co₂P, Zr₂Co, HfCo₂, FeGe, FeSi and Cr₃Si lay about 0.1 to 0.2 eV per atom above measured ones, but those of Pt's alloys with Cr or Fe (CrPt₃, FePt, FePt₃ and Fe₃Pt) lay about as far below."], "structure": {"cell": {"a": 6.021}, "sites": [["Hf", "4a", 0, 0, 0], ["Co", "4c", 0.25, 0.25, 0.25], ["Sb", "4b", 0.5, 0.5, 0.5]], "relaxed_in": "r²SCAN", "starting_structure": "a calculated one from the Open Quantum Materials Database", "before_relaxation": {"space_group": "F-43m", "cell": {"a": 6.026}, "sites": [["Hf", "4a", 0, 0, 0], ["Co", "4c", 0.25, 0.25, 0.25], ["Sb", "4b", 0.5, 0.5, 0.5]]}}, "values": {"volume_Å3_per_atom": 18.19, "density_g_per_cm3": 10.93, "formation_energy_eV_per_atom": -0.697, "cohesive_energy_eV_per_atom": 5.25, "band_gap_eV": 1.31, "least_direct_gap_eV": 2.05, "magnetic_order": "none"}, "notes_on_the_results": {"notes": ["Relaxed HfCoSb: space group F-43m, 3 atoms in the primitive cell, 18.19 Å³ per atom, 10.93 g/cm³", "Neighbours: Hf has 4 Co at 2.61 Å and 6 Sb at 3.01 Å. Co has 4 Hf at 2.61 Å and 4 Sb at 2.61 Å. Sb has 4 Co at 2.61 Å and 6 Hf at 3.01 Å.", "Formation energy: −0.697 eV per atom, from hcp Hf (space group P6_3/mmc), ferromagnetic fcc Co (space group Fm-3m, lower in r²SCAN than its usual form) and rhombohedral Sb (space group R-3m).", "Magnetism: no moments survive from a start with parallel spins.", "Band gap (r²SCAN): 1.31 eV, indirect, from L to X. The least direct gap is 2.05 eV, at X."]}, "run_times": {"this_calculation": ["The learned potential PET-OMat, first guess at the structure, which DFT may not use (3 atoms): 12 s on 4 vCPUs (AMD EPYC).", "VASP, r²SCAN single point, 2 runs (3 atoms): 63 s (5×5×5 k-mesh, spin-polarised, light settings) and 88 s (7×7×7 k-mesh) on 4 vCPUs (Intel Xeon).", "The learned potential PET-OMat, finite-difference Hessian to precondition DFT's relaxation (3 atoms): 8 s on 4 vCPUs (AMD EPYC).", "VASP, r²SCAN relaxation (3 atoms, 5×5×5 k-mesh, 2 steps): 1.8 min on 4 vCPUs (Intel Xeon).", "VASP, r²SCAN single point with band energies (3 atoms, 6×6×6 k-mesh, bands at 69 k-points): 2.0 min on 4 vCPUs (Intel Xeon).", "Together these used 27 vCPU-minutes."]}}